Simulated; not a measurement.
{"material": "amorphous DyLaO₃ on monolayer MoS₂", "family": "amorphous insulators on monolayer channels", "design": {"channel": "MoS2", "host": "Dy", "guest": "La", "share": 0.5, "nitrogen": 0}, "what": "one periodic stack of amorphous DyLaO₃ and monolayer MoS₂, with two interfaces", "formula": "Dy21La21Mo12H8O67S24", "method": "A stack is periodic, with one perfect trigonal prismatic sheet of 12 formula units between the two faces of a film of the insulator. The film was melted and quenched alone by the learned potential PET-MAD, with every mass set to 25 u, and four hydrogens on each face, which extra anions balance (two H₂O in an oxide). Restraints kept it within 21 Å, the anions apart, and each hydrogen on an anion near its face. That potential, with D3's dispersion, laid the sheet on the film and set the stack's height. Then r²SCAN+rVV10 relaxed its atoms for up to about eight steps at Γ, and r²SCAN at one other k-point lined up the sheet and the film's middle by the potentials at their atoms. The insulator's edges are medians over 6 cells of the glass alone, which PET-MAD quenched and r²SCAN relaxed. They are from PBE0 with 1/ε∞ of exact exchange, in one snapshot of PET-MAD's zero-point and 300 K vibrations. The sheet is cut from the 2H crystal, as r²SCAN+rVV10 relaxes that. Its edges are the free sheet's in HSE06, each moved as spin–orbit coupling moves r²SCAN's. The code is our DFT code, but for the crystal, the spin–orbit shifts and the glass's ε∞, which are VASP's.", "check_against_measurements": {"summary": "This method failed its check, against 20 barriers for holes by photoemission on MoS₂ and WS₂ of one or more layers. A change of insulator was 1.31 eV off (root mean square), where 0.5 was allowed and predicting no change gives 1.28. The values were 1.0 eV off, and the worst, one each of TiO₂ and ZnO, 2.5 eV. Three changes of channel on silica were 0.95 eV off, against 0.57. Six conduction edges by internal photoemission were from 0.4 eV too low to 1.4 eV too high. These figures are from before hydrogen was tethered to the anions in the melt. The channel's gap, which the barrier for electrons subtracts, is unchecked, as are the density, the permittivity and the bonds.", "properties": {}}, "known_limit": "Where our DFT code holds a lanthanide's 4f shell in the core, it uses pslibrary's PAW files with an added f projector. That projector was set by agreement with VASP, so a repeat in VASP isn't wholly independent.", "caveats": ["The barriers rest on the dipoles of the film's faces, which the potential and the assumed amount of hydrogen set, and the standard errors leave that out. The potential feels no long-range field, and nothing keeps a film unpolarised. So a stack's barriers are for the film's middle, between faces whose own can differ by 2 eV. An insulator that is grown on a sheet may meet it quite differently, and its screening of the sheet's gap isn't included.", "A stack has a gap if r²SCAN gives it over 0.3 eV at its one k-point. The others are averaged in, and the mean is unsound if they are the majority.", "The learned potential treated Dy as Y. DFT has Dy with its 4f shell in the core, so the edges leave out any 4f levels.", "By our own rule, a cell is partly crystallised if its cations' strongest Bragg peak is over half a perfect crystal's. Glassy ones have 0.15 to 0.4 of it, and some lie between.", "The hybrid's gaps of these glasses can miss those of real films by about 2 eV either way. Silica's is 9.9 eV against a measured 8.9 (Afanas'ev and Stesmans, 2000).", "The quick quench leaves defects in some films, such as molecules of water, or silicon with under four anions."], "this_stack": {"electron_barrier_ev": 3.394, "hole_barrier_ev": -0.203, "r2scan_gap_at_one_k_point_ev": 0.814}, "mean_of_all_stacks": {"electron_barrier_ev": 3.378, "hole_barrier_ev": -0.187, "percent_with_a_gap": 100.0}, "partly_crystallised": false, "strongest_bragg_peak_of_the_cations": 0.422, "closest_pair_across_without_hydrogen": {"atoms": "S–O", "angstrom": 2.83}, "hydrogens_on_no_anion": 0, "oxygens_with_two_or_more_hydrogens": 0, "quench_ps": 15.6, "structure_from_learned_potential": {"lattice_angstrom": [[11.0, 0.0, 0.0], [-5.5, 9.526, 0.0], [0.0, 0.0, 25.884]], "sites_fractional": [["Mo", 0.1767, 0.6601, 0.0607], ["S", 0.8423, 0.3236, 0.998], ["S", 0.8443, 0.3286, 0.1186], ["Mo", 0.3431, 0.9939, 0.0611], ["S", 0.015, 0.6638, 0.9993], ["S", 0.0077, 0.6592, 0.1191], ["Mo", 0.1764, 0.1592, 0.0599], ["S", 0.8454, 0.8284, 0.9985], ["S", 0.8431, 0.8259, 0.1191], ["Mo", 0.3437, 0.4931, 0.0595], ["S", 0.0104, 0.1588, 0.9994], ["S", 0.0097, 0.1605, 0.1197], ["Mo", 0.5104, 0.8264, 0.0615], ["S", 0.1779, 0.495, 0.9995], ["S", 0.1759, 0.4919, 0.1192], ["Mo", 0.5096, 0.3251, 0.0583], ["S", 0.1781, 0.9936, 0.0001], ["S", 0.1749, 0.9929, 0.1205], ["Mo", 0.678, 0.6626, 0.058], ["S", 0.3421, 0.3259, 0.9992], ["S", 0.3463, 0.327, 0.1192], ["Mo", 0.8445, 0.9929, 0.0597], ["S", 0.5088, 0.6617, 0.9994], ["S", 0.5114, 0.6585, 0.1197], ["Mo", 0.6769, 0.16, 0.0598], ["S", 0.3445, 0.8274, 0.0029], ["S", 0.3428, 0.8267, 0.1214], ["Mo", 0.8461, 0.4934, 0.0573], ["S", 0.5092, 0.1572, 0.9994], ["S", 0.5117, 0.1628, 0.12], ["Mo", 0.01, 0.8273, 0.0594], ["S", 0.6755, 0.4933, 0.9982], ["S", 0.6802, 0.4945, 0.1149], ["Mo", 0.0096, 0.3256, 0.0588], ["S", 0.6758, 0.9912, 0.0012], ["S", 0.6789, 0.9949, 0.1204], ["O", 0.0046, 0.9255, 0.6968], ["O", 0.4148, 0.074, 0.6417], ["O", 0.5815, 0.5696, 0.691], ["Dy", 0.0472, 0.9696, 0.778], ["O", 0.2862, 0.9407, 0.4877], ["Dy", 0.0536, 0.6149, 0.3122], ["O", 0.5748, 0.0258, 0.5093], ["Dy", 0.8206, 0.6949, 0.6979], ["O", 0.3186, 0.4764, 0.7724], ["O", 0.9961, 0.4418, 0.2494], ["Dy", 0.1122, 0.0094, 0.3366], ["O", 0.9412, 0.687, 0.7684], ["O", 0.5713, 0.91, 0.2858], ["O", 0.2653, 0.1473, 0.5691], ["O", 0.2628, 0.3734, 0.8707], ["O", 0.1072, 0.8327, 0.607], ["O", 0.1921, 0.2176, 0.3918], ["Dy", 0.1447, 0.6941, 0.7713], ["O", 0.1962, 0.4972, 0.3312], ["Dy", 0.1946, 0.0439, 0.648], ["O", 0.6276, 0.6887, 0.5156], ["La", 0.8436, 0.0183, 0.663], ["O", 0.1754, 0.5905, 0.8389], ["O", 0.7535, 0.1767, 0.6859], ["O", 0.4818, 0.4908, 0.3097], ["Dy", 0.5255, 0.686, 0.7484], ["O", 0.9002, 0.9216, 0.8445], ["O", 0.758, 0.8091, 0.7565], ["Dy", 0.7999, 0.3843, 0.3882], ["O", 0.1, 0.2635, 0.4949], ["La", 0.429, 0.6755, 0.344], ["La", 0.4963, 0.983, 0.7057], ["La", 0.4337, 0.3511, 0.8057], ["O", 0.779, 0.7854, 0.6243], ["O", 0.581, 0.8397, 0.6802], ["La", 0.3872, 0.6528, 0.8698], ["O", 0.0374, 0.8866, 0.4113], ["La", 0.5239, 0.3515, 0.6534], ["O", 0.0121, 0.4674, 0.5803], ["O", 0.5986, 0.1238, 0.7803], ["O", 0.9681, 0.0759, 0.306], ["O", 0.6971, 0.7723, 0.3551], ["La", 0.174, 0.0816, 0.4712], ["Dy", 0.4101, 0.3535, 0.2449], ["Dy", 0.9224, 0.797, 0.5645], ["O", 0.9263, 0.278, 0.3607], ["O", 0.8641, 0.6233, 0.5128], ["O", 0.4488, 0.2366, 0.4726], ["La", 0.7692, 0.0188, 0.8165], ["La", 0.4609, 0.7589, 0.4901], ["O", 0.7587, 0.9597, 0.4354], ["O", 0.8192, 0.499, 0.3177], ["Dy", 0.0578, 0.305, 0.2909], ["La", 0.2041, 0.6739, 0.6236], ["O", 0.0502, 0.4517, 0.7424], ["Dy", 0.1899, 0.3487, 0.7069], ["O", 0.3148, 0.0305, 0.3835], ["O", 0.4661, 0.2075, 0.8635], ["O", 0.3397, 0.8356, 0.896], ["La", 0.7892, 0.6715, 0.8383], ["O", 0.3908, 0.5298, 0.4167], ["O", 0.6715, 0.4881, 0.4204], ["O", 0.8328, 0.1307, 0.5908], ["O", 0.948, 0.9493, 0.5096], ["La", 0.438, 0.3544, 0.385], ["La", 0.766, 0.0282, 0.3532], ["La", 0.804, 0.3531, 0.7479], ["O", 0.8538, 0.327, 0.4681], ["La", 0.423, 0.0153, 0.3113], ["Dy", 0.8095, 0.311, 0.6138], ["O", 0.2679, 0.7838, 0.329], ["O", 0.2103, 0.626, 0.4756], ["O", 0.2831, 0.5049, 0.6448], ["O", 0.4932, 0.8301, 0.8027], ["La", 0.7619, 0.6563, 0.2955], ["La", 0.6105, 0.4544, 0.5123], ["O", 0.4408, 0.8545, 0.4101], ["O", 0.2751, 0.7723, 0.7039], ["O", 0.3311, 0.1626, 0.2879], ["O", 0.7771, 0.4643, 0.6714], ["Dy", 0.9919, 0.5275, 0.501], ["La", 0.1361, 0.4028, 0.4185], ["La", 0.798, 0.7676, 0.4387], ["O", 0.8301, 0.5194, 0.8951], ["O", 0.6196, 0.1622, 0.3669], ["Dy", 0.6952, 0.2973, 0.8703], ["O", 0.0925, 0.1858, 0.6439], ["La", 0.211, 0.3335, 0.5745], ["O", 0.4077, 0.7494, 0.578], ["La", 0.8366, 0.111, 0.5035], ["O", 0.5562, 0.6007, 0.831], ["O", 0.6784, 0.4248, 0.8051], ["O", 0.2255, 0.9286, 0.7933], ["O", 0.6232, 0.2935, 0.5758], ["O", 0.0289, 0.1668, 0.7705], ["Dy", 0.4222, 0.0013, 0.8366], ["Dy", 0.4954, 0.0722, 0.4386], ["Dy", 0.4307, 0.08, 0.5554], ["O", 0.6349, 0.0609, 0.8847], ["O", 0.02, 0.5787, 0.4], ["O", 0.3279, 0.2438, 0.7121], ["Dy", 0.0904, 0.3709, 0.8174], ["O", 0.631, 0.4952, 0.2249], ["Dy", 0.5382, 0.6718, 0.6151], ["O", 0.2196, 0.3576, 0.2271], ["O", 0.4709, 0.4547, 0.5854], ["O", 0.8644, 0.2729, 0.8308], ["Dy", 0.2032, 0.798, 0.4171], ["O", 0.0101, 0.7942, 0.2985], ["H", 0.5969, 0.9047, 0.2507], ["H", 0.2053, 0.4086, 0.1998], ["H", 0.6776, 0.4929, 0.1938], ["H", 0.9056, 0.4142, 0.2349], ["H", 0.6215, 0.0256, 0.9196], ["H", 0.2415, 0.7907, 0.9046], ["H", 0.2488, 0.3265, 0.9035], ["H", 0.8894, 0.5499, 0.9252]]}, "structure_after_r2scan": {"lattice_angstrom": [[11.0, 0.0, 0.0], [-5.5, 9.526, 0.0], [0.0, 0.0, 25.884]], "sites_fractional": [["Mo", 0.1846, 0.6056, 0.0602], ["S", 0.8506, 0.2703, 0.9979], ["S", 0.8512, 0.2729, 0.119], ["Mo", 0.3508, 0.9379, 0.0603], ["S", 0.0207, 0.6071, 0.9988], ["S", 0.0158, 0.6044, 0.1195], ["Mo", 0.1841, 0.1053, 0.0602], ["S", 0.8513, 0.772, 0.9985], ["S", 0.8506, 0.7709, 0.1196], ["Mo", 0.3512, 0.4389, 0.0602], ["S", 0.0186, 0.1048, 0.9989], ["S", 0.017, 0.1054, 0.1201], ["Mo", 0.518, 0.7714, 0.0608], ["S", 0.1852, 0.4397, 0.9994], ["S", 0.183, 0.4384, 0.1194], ["Mo", 0.5175, 0.2716, 0.0598], ["S", 0.1856, 0.9395, 0.9995], ["S", 0.1832, 0.9376, 0.1203], ["Mo", 0.6847, 0.6046, 0.0588], ["S", 0.3504, 0.2722, 0.9997], ["S", 0.3519, 0.2725, 0.1208], ["Mo", 0.8516, 0.9385, 0.0594], ["S", 0.5166, 0.6055, 0.9993], ["S", 0.5195, 0.6046, 0.1204], ["Mo", 0.6842, 0.1053, 0.0593], ["S", 0.3524, 0.7709, 0.001], ["S", 0.351, 0.7716, 0.1213], ["Mo", 0.8519, 0.4383, 0.0577], ["S", 0.5156, 0.1042, 0.9998], ["S", 0.5184, 0.1055, 0.1204], ["Mo", 0.0176, 0.772, 0.0592], ["S", 0.6818, 0.436, 0.9982], ["S", 0.6881, 0.4386, 0.1177], ["Mo", 0.0174, 0.2713, 0.0591], ["S", 0.6833, 0.9372, 0.9995], ["S", 0.6859, 0.94, 0.1201], ["O", 0.0065, 0.9488, 0.6994], ["O", 0.4, 0.0916, 0.6392], ["O", 0.5882, 0.5992, 0.6875], ["Dy", 0.0431, 0.001, 0.7789], ["O", 0.2872, 0.9617, 0.4863], ["Dy", 0.0578, 0.6173, 0.3125], ["O", 0.5774, 0.0491, 0.5094], ["Dy", 0.8307, 0.7216, 0.6921], ["O", 0.3208, 0.5208, 0.7764], ["O", 0.0191, 0.4356, 0.2574], ["Dy", 0.1055, 0.9912, 0.3283], ["O", 0.9274, 0.6792, 0.7627], ["O", 0.5696, 0.9224, 0.2871], ["O", 0.2428, 0.148, 0.5642], ["O", 0.2545, 0.4003, 0.8724], ["O", 0.0582, 0.8262, 0.6079], ["O", 0.1964, 0.265, 0.3818], ["Dy", 0.1392, 0.7154, 0.769], ["O", 0.2096, 0.5345, 0.3392], ["Dy", 0.1757, 0.0377, 0.6412], ["O", 0.6383, 0.7177, 0.529], ["La", 0.8484, 0.0489, 0.6643], ["O", 0.1615, 0.6161, 0.8407], ["O", 0.7459, 0.2005, 0.6827], ["O", 0.4688, 0.4915, 0.308], ["Dy", 0.5365, 0.7138, 0.7459], ["O", 0.8938, 0.9464, 0.8455], ["O", 0.7675, 0.8292, 0.756], ["Dy", 0.8043, 0.396, 0.3889], ["O", 0.1024, 0.277, 0.4933], ["La", 0.4428, 0.6935, 0.3476], ["La", 0.4924, 0.0066, 0.705], ["La", 0.4292, 0.3783, 0.8081], ["O", 0.7775, 0.8274, 0.6266], ["O", 0.5773, 0.8647, 0.6816], ["La", 0.3839, 0.6754, 0.862], ["O", 0.0378, 0.8958, 0.4068], ["La", 0.5168, 0.3737, 0.6546], ["O", 0.01, 0.4923, 0.5795], ["O", 0.5925, 0.1525, 0.7822], ["O", 0.9699, 0.0767, 0.3107], ["O", 0.7019, 0.7793, 0.3505], ["La", 0.171, 0.098, 0.4683], ["Dy", 0.396, 0.3505, 0.2438], ["Dy", 0.8841, 0.8103, 0.5591], ["O", 0.9326, 0.2876, 0.3668], ["O", 0.8487, 0.6388, 0.5087], ["O", 0.4486, 0.2541, 0.4748], ["La", 0.7613, 0.0409, 0.8179], ["La", 0.471, 0.7877, 0.4901], ["O", 0.7313, 0.9532, 0.4357], ["O", 0.8213, 0.4887, 0.3125], ["Dy", 0.0918, 0.3085, 0.3103], ["La", 0.2016, 0.6926, 0.6217], ["O", 0.0496, 0.474, 0.7427], ["Dy", 0.1964, 0.3783, 0.7102], ["O", 0.3211, 0.0696, 0.3841], ["O", 0.4581, 0.2255, 0.8663], ["O", 0.3513, 0.8676, 0.8996], ["La", 0.7925, 0.6919, 0.8334], ["O", 0.4144, 0.5623, 0.4234], ["O", 0.6758, 0.5037, 0.4144], ["O", 0.8618, 0.1695, 0.5888], ["O", 0.9421, 0.9662, 0.5023], ["La", 0.4371, 0.3631, 0.3854], ["La", 0.7683, 0.0403, 0.3535], ["La", 0.8031, 0.3842, 0.7447], ["O", 0.8643, 0.3519, 0.4703], ["La", 0.4293, 0.0339, 0.3126], ["Dy", 0.805, 0.3337, 0.6108], ["O", 0.2476, 0.8194, 0.3289], ["O", 0.2111, 0.654, 0.4768], ["O", 0.2773, 0.5274, 0.6459], ["O", 0.4916, 0.8588, 0.799], ["La", 0.7511, 0.641, 0.2942], ["La", 0.5975, 0.4749, 0.5125], ["O", 0.4354, 0.876, 0.4072], ["O", 0.2641, 0.8043, 0.7006], ["O", 0.3155, 0.1547, 0.281], ["O", 0.7721, 0.4831, 0.6673], ["Dy", 0.9884, 0.5556, 0.5018], ["La", 0.1471, 0.4383, 0.4256], ["La", 0.8, 0.7766, 0.4325], ["O", 0.8319, 0.5359, 0.896], ["O", 0.6254, 0.1784, 0.3683], ["Dy", 0.6867, 0.3152, 0.866], ["O", 0.1053, 0.2063, 0.6492], ["La", 0.1919, 0.3425, 0.5771], ["O", 0.4074, 0.7716, 0.5766], ["La", 0.8377, 0.1275, 0.5008], ["O", 0.5629, 0.6329, 0.8314], ["O", 0.6701, 0.4451, 0.8048], ["O", 0.2099, 0.9422, 0.7965], ["O", 0.6181, 0.3179, 0.5739], ["O", 0.0342, 0.1972, 0.7709], ["Dy", 0.4129, 0.0237, 0.8355], ["Dy", 0.4955, 0.0917, 0.4385], ["Dy", 0.4289, 0.1086, 0.5525], ["O", 0.6319, 0.0831, 0.8865], ["O", 0.0183, 0.5949, 0.3996], ["O", 0.3479, 0.2964, 0.7235], ["Dy", 0.0822, 0.3954, 0.818], ["O", 0.6184, 0.4705, 0.2211], ["Dy", 0.5369, 0.6943, 0.6138], ["O", 0.2064, 0.352, 0.2296], ["O", 0.456, 0.4672, 0.5853], ["O", 0.8583, 0.2928, 0.8301], ["Dy", 0.2031, 0.8147, 0.4166], ["O", 0.9874, 0.7828, 0.2927], ["H", 0.6036, 0.9134, 0.2539], ["H", 0.1529, 0.3925, 0.2156], ["H", 0.6831, 0.4398, 0.2114], ["H", 0.9199, 0.3973, 0.2511], ["H", 0.5817, 0.0281, 0.9162], ["H", 0.2504, 0.8142, 0.9033], ["H", 0.2376, 0.3481, 0.904], ["H", 0.928, 0.5578, 0.9002]]}, "definitions": "The barrier for holes is the channel's valence edge less the insulator's, and that for electrons is the insulator's conduction edge less the channel's. By our own rule, the glass's valence edge passes over one filled level for every 20 anions, which in oxides usually puts it 0.2 to 0.7 eV under the highest, and with nitrogen can put it further. Its conduction edge passes over up to as many empty levels that are spread over fewer than ten atoms.", "run_times": ["r²SCAN and HSE06 on the channel in our DFT code, 2 runs (3 to 12 atoms): 8 to 30 s each on 16 vCPUs (AMD EPYC, Intel Xeon).", "melt, quench and vibrations of the glass with PET-MAD, 6 runs (95 atoms): 1,650 to 1,878 s each on 4 vCPUs (AMD EPYC).", "r²SCAN relaxation of the glass in our DFT code, 6 runs (95 atoms): 185 to 616 s each on 16 vCPUs (AMD EPYC, Intel Xeon).", "levels of the glass in our DFT code, once with HSE06 and twice with dielectric-dependent PBE0, 6 runs (95 atoms): 263 to 731 s each on 16 vCPUs (AMD EPYC, Intel Xeon).", "melt and quench of the film with PET-MAD, 16 runs (117 atoms): 627 to 2,096 s each on 4 vCPUs (AMD EPYC, Intel Xeon).", "relaxation of the sheet on the film with PET-MAD and D3, 16 runs (153 atoms): 317 to 634 s each on 4 vCPUs (AMD EPYC).", "r²SCAN+rVV10 relaxation of the stack in our DFT code, 16 runs (153 atoms): 85 to 170 s each on 16 vCPUs (AMD EPYC)."]}